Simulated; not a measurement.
{"formula": "Mg5BiSb2", "space_group": "Immm", "property": "orbital make-up of the electronic states", "method": {"name": "r²SCAN+rVV10, with Löwdin's projections of the states", "program": "our DFT code", "known_error": "In our tests on 61 crystals, our DFT code and VASP agreed within 0.05 eV on a centre and 1 point on a share nine times in ten, but another choice of orbitals often changes a share by 10 to 60% of itself, and typically moves a centre by 0.1 eV, or by 0.3 for an early metal's d and 0.7 for a metal's p."}, "notes": ["Our DFT code projects the states on free atoms' orbitals, made orthogonal by Löwdin's method, and our own script averages over energy, so counts and shares are approximate.", "A shell's centre is the mean energy of the middle 80% of its filled states, over all its element's atoms, and its marks are the means around their 10% and 90% points. Its count includes its share of the bonds, so a formally empty shell has one too.", "Energies are from the Fermi level, and states are counted down to −17 eV. A shell may have gaps between its marks, so its centre is a mean and needn't be a level. Weight in a distant band can pull a mark far out, and the centre too.", "Densities of states are of both spins, and are converged to about 5%, except beside narrow peaks and in dips. Those at the Fermi level are averaged over about 0.1 eV, so beside a steep edge they take in its tail.", "These states are calculated without spin–orbit coupling, which would split Bi 6p and Sb 5p."], "caution": "Some of these results are doubtful; see the notes after them.", "values": {"filled_shells": {"Bi 6s": {"electrons_per_atom": 1.9, "centre_eV": -10.84, "lower_mark_eV": -11.3, "upper_mark_eV": -7.9}, "Bi 6p": {"electrons_per_atom": 4.6, "centre_eV": -2.34, "lower_mark_eV": -4.7, "upper_mark_eV": -0.6}, "Sb 5s": {"electrons_per_atom": 1.8, "centre_eV": -9.5, "lower_mark_eV": -10.2, "upper_mark_eV": -5.8}, "Sb 5p": {"electrons_per_atom": 4.8, "centre_eV": -2.64, "lower_mark_eV": -4.7, "upper_mark_eV": -0.7}}, "states_at_the_fermi_level_per_eV_per_atom": 0.21, "mean_states_per_eV_per_atom_in_ranges_from_the_fermi_level": {"−1.5 to 0 eV": 0.46, "−0.3 to 0 eV": 0.27, "0 to 0.3 eV": 0.2, "0 to 1.5 eV": 0.23}, "shares_at_the_fermi_level_percent": {"Sb 5p": 28, "Bi 6p": 25, "Sb 5s": 1, "the rest": 46}, "states_at_the_fermi_level_per_eV_per_atom_of_its_element": {"Bi 6s": 0.004, "Bi 6p": 0.42, "Sb 5s": 0.01, "Sb 5p": 0.24}}, "structure": {"cell": {"a": 4.236, "b": 6.875, "c": 13.81}, "sites": [["Mg", "2a", 0, 0, 0], ["Mg", "8l", 0, 0.2438, 0.3696], ["Bi", "2d", 0.5, 0, 0.5], ["Sb", "4i", 0, 0, 0.2001]], "relaxed_in": "r²SCAN+rVV10", "starting_structure": "a calculated one from the Alexandria database"}, "ground_state": {"method": "r²SCAN+rVV10", "program": "our DFT code", "energy_above_hull_meV_per_atom": 104, "magnetic_order": "none"}, "notes_on_the_results": {"notes": ["Within 1.5 eV of the Fermi level the density of states, per eV and atom and averaged over about 0.1 eV, is highest (0.63) at −1.35 eV. Within 1.5 eV of the Fermi level it is lowest (0.18) at +0.90 eV.", "The rest of the states lies in shells that aren't named, such as most elements' outer s, or in no orbital, as between the atoms. At the Fermi level it is so large that the named shells are a poor description. Most metals' empty p shells aren't projected on, so their neighbours' counts and shares take in part of that weight."]}, "run_times": {"this_property": ["Our DFT code, r²SCAN+rVV10 single point with density of states (8 atoms, 9×9×9 k-mesh, 16×16×16 k-mesh for the density of states): 82 s on 16 vCPUs (Intel Xeon)."]}}